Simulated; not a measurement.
{"formula": "C13H13Cl2NO", "space_group": "P2_1", "property": "orbital make-up of the electronic states", "method": {"name": "r²SCAN+rVV10, with Löwdin's projections of the states", "program": "our DFT code", "known_error": "In our tests on 61 crystals, our DFT code and VASP agreed within 0.05 eV on a centre and 1 point on a share nine times in ten, but another choice of orbitals often changes a share by 10 to 60% of itself, and typically moves a centre by 0.1 eV, or by 0.3 for an early metal's d and 0.7 for a metal's p."}, "notes": ["Our DFT code projects the states on free atoms' orbitals, made orthogonal by Löwdin's method, and our own script averages over energy, so counts and shares are approximate.", "A shell's centre is the mean energy of the middle 80% of its filled states, over all its element's atoms, and its marks are the means around their 10% and 90% points. Its count includes its share of the bonds, so a formally empty shell has one too.", "What a shell has below the lowest energy that is counted, as in the 2s bands of N, O and F, is left out, so its count can be short.", "Energies are from the valence-band top, and states are counted down to −12 eV. A shell may have gaps between its marks, so its centre is a mean and needn't be a level. Weight in a distant band can pull a mark far out, and the centre too.", "The shares of the highest filled and the lowest empty state are means over any states that are degenerate with them. Those within 0.3 eV can differ, since a flatter band nearby can outweigh that state.", "The rest of the states lies in shells that aren't named, such as most elements' outer s, or in no orbital, as between the atoms.", "The remaining notes are on the crystal's structure and ground state.", "In a crystal of molecules, the gap in r²SCAN+rVV10 was typically 35 to 45% narrower than by G₀W₀ in our tests."], "values": {"filled_shells": {"C 2p": {"electrons_per_atom": 2.8, "centre_eV": -4.74, "lower_mark_eV": -8.8, "upper_mark_eV": -1.1}, "H 1s": {"electrons_per_atom": 0.7, "centre_eV": -5.14, "lower_mark_eV": -9.0, "upper_mark_eV": -2.6}, "O 2p": {"electrons_per_atom": 4.3, "centre_eV": -3.87, "lower_mark_eV": -8.8, "upper_mark_eV": -0.9}, "N 2p": {"electrons_per_atom": 3.2, "centre_eV": -4.41, "lower_mark_eV": -9.6, "upper_mark_eV": -0.1}, "Cl 3p": {"electrons_per_atom": 5.1, "centre_eV": -3.34, "lower_mark_eV": -6.6, "upper_mark_eV": -1.6}}, "shares_within_0.3_eV_of_the_valence_band_top_percent": {"C 2p": 46, "N 2p": 28, "Cl 3p": 11, "O 2p": 8, "H 1s": 1, "the rest": 6}, "shares_within_0.3_eV_of_the_conduction_band_bottom_percent": {"C 2p": 84, "H 1s": 3, "Cl 3p": 3, "N 2p": 1, "the rest": 9}, "shares_of_the_highest_filled_state_percent": {"C 2p": 50, "N 2p": 27, "Cl 3p": 14, "O 2p": 3, "H 1s": 1, "the rest": 5}, "shares_of_the_lowest_empty_state_percent": {"C 2p": 81, "H 1s": 4, "Cl 3p": 3, "the rest": 11}}, "structure": {"cell": {"a": 10.347, "b": 5.466, "c": 10.83, "beta": 105.37}, "sites": [["C", "2a", 0.0179, 0, 0.228], ["C", "2a", 0.0302, 0.3977, 0.3892], ["C", "2a", 0.0917, 0.793, 0.6728], ["C", "2a", 0.1006, 0.5946, 0.7548], ["C", "2a", 0.1424, 0.0968, 0.2922], ["C", "2a", 0.1482, 0.3021, 0.3708], ["C", "2a", 0.2812, 0.4217, 0.4298], ["C", "2a", 0.3019, 0.1158, 0.1679], ["C", "2a", 0.3528, 0.8896, 0.9913], ["C", "2a", 0.368, 0.3542, 0.2325], ["C", "2a", 0.3881, 0.306, 0.376], ["C", "2a", 0.3924, 0.9575, 0.1138], ["C", "2a", 0.475, 0.3841, 0.7999], ["H", "2a", 0.033, 0.5574, 0.4491], ["H", "2a", 0.1962, 0.5163, 0.8047], ["H", "2a", 0.2106, 0.1541, 0.0929], ["H", "2a", 0.2561, 0.9447, 0.9304], ["H", "2a", 0.2739, 0.618, 0.4098], ["H", "2a", 0.3076, 0.3993, 0.534], ["H", "2a", 0.3034, 0.5123, 0.2006], ["H", "2a", 0.4163, 0.7773, 0.9492], ["H", "2a", 0.4152, 0.5441, 0.7594], ["H", "2a", 0.4186, 0.2733, 0.8514], ["H", "2a", 0.4626, 0.3877, 0.2093], ["H", "2a", 0.489, 0.3459, 0.4346], ["H", "2a", 0.4885, 0.28, 0.7181], ["O", "2a", 0.3702, 0.0431, 0.3832], ["N", "2a", 0.2619, 0.9883, 0.2739], ["Cl", "2a", 0.0109, 0.7619, 0.1203], ["Cl", "2a", 0.2373, 0.9188, 0.6481]], "relaxed_in": "r²SCAN+rVV10", "starting_structure": "a measured one from the Crystallography Open Database"}, "ground_state": {"method": "r²SCAN+rVV10", "program": "our DFT code", "energy_above_hull_meV_per_atom": 304, "magnetic_order": "none"}, "run_times": {"this_property": ["Our DFT code, r²SCAN+rVV10 single point with density of states (60 atoms, 45 k-points, 360-point k-mesh for the density of states): 2.8 min on 16 vCPUs (AMD EPYC)."]}}